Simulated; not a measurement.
{"material": "amorphous GaScO₃ on monolayer WSe₂", "family": "amorphous insulators on monolayer channels", "design": {"channel": "WSe2", "host": "Ga", "guest": "Sc", "share": 0.5, "nitrogen": 0}, "what": "one periodic stack of amorphous GaScO₃ and monolayer WSe₂, with two interfaces", "formula": "Ga27Sc27W12H8O85Se24", "method": "A stack is periodic, with one perfect trigonal prismatic sheet of 12 formula units between the two faces of a film of the insulator. The film was melted and quenched alone by the learned potential PET-MAD, with every mass set to 25 u, and four hydrogens on each face, which extra anions balance (two H₂O in an oxide). Restraints kept it within 21 Å, the anions apart, and each hydrogen on an anion near its face. That potential, with D3's dispersion, laid the sheet on the film and set the stack's height. Then r²SCAN+rVV10 relaxed its atoms for up to about eight steps at Γ, and r²SCAN at one other k-point lined up the sheet and the film's middle by the potentials at their atoms. The insulator's edges are medians over 6 cells of the glass alone, which PET-MAD quenched and r²SCAN relaxed. They are from PBE0 with 1/ε∞ of exact exchange, in one snapshot of PET-MAD's zero-point and 300 K vibrations. The sheet is cut from the 2H crystal, as r²SCAN+rVV10 relaxes that. Its edges are the free sheet's in HSE06, each moved as spin–orbit coupling moves r²SCAN's. The code is our DFT code, but for the crystal, the spin–orbit shifts and the glass's ε∞, which are VASP's.", "check_against_measurements": {"summary": "This method failed its check, against 20 barriers for holes by photoemission on MoS₂ and WS₂ of one or more layers. A change of insulator was 1.31 eV off (root mean square), where 0.5 was allowed and predicting no change gives 1.28. The values were 1.0 eV off, and the worst, one each of TiO₂ and ZnO, 2.5 eV. Three changes of channel on silica were 0.95 eV off, against 0.57. Six conduction edges by internal photoemission were from 0.4 eV too low to 1.4 eV too high. These figures are from before hydrogen was tethered to the anions in the melt. The channel's gap, which the barrier for electrons subtracts, is unchecked, as are the density, the permittivity and the bonds.", "properties": {}}, "caveats": ["The barriers rest on the dipoles of the film's faces, which the potential and the assumed amount of hydrogen set, and the standard errors leave that out. The potential feels no long-range field, and nothing keeps a film unpolarised. So a stack's barriers are for the film's middle, between faces whose own can differ by 2 eV. An insulator that is grown on a sheet may meet it quite differently, and its screening of the sheet's gap isn't included.", "A stack has a gap if r²SCAN gives it over 0.3 eV at its one k-point. The others are averaged in, and the mean is unsound if they are the majority.", "By our own rule, a cell is partly crystallised if its cations' strongest Bragg peak is over half a perfect crystal's. Glassy ones have 0.15 to 0.4 of it, and some lie between.", "The hybrid's gaps of these glasses can miss those of real films by about 2 eV either way. Silica's is 9.9 eV against a measured 8.9 (Afanas'ev and Stesmans, 2000).", "The quick quench leaves defects in some films, such as molecules of water, or silicon with under four anions."], "this_stack": {"electron_barrier_ev": 0.895, "hole_barrier_ev": 2.778, "r2scan_gap_at_one_k_point_ev": 2.275}, "mean_of_all_stacks": {"electron_barrier_ev": 1.047, "hole_barrier_ev": 2.621, "percent_with_a_gap": 100.0}, "partly_crystallised": false, "strongest_bragg_peak_of_the_cations": 0.278, "closest_pair_across_without_hydrogen": {"atoms": "Se–O", "angstrom": 3.01}, "hydrogens_on_no_anion": 0, "oxygens_with_two_or_more_hydrogens": 0, "quench_ps": 15.3, "structure_from_learned_potential": {"lattice_angstrom": [[11.424, 0.0, 0.0], [-5.712, 9.894, 0.0], [0.0, 0.0, 24.123]], "sites_fractional": [["W", 0.1776, 0.6857, 0.0623], ["Se", 0.8447, 0.3519, 0.9935], ["Se", 0.8451, 0.3517, 0.1313], ["W", 0.3453, 0.0199, 0.0623], ["Se", 0.011, 0.6848, 0.9933], ["Se", 0.0109, 0.6852, 0.1314], ["W", 0.1794, 0.1851, 0.0617], ["Se", 0.8439, 0.8511, 0.9938], ["Se", 0.8456, 0.8526, 0.1319], ["W", 0.3425, 0.5171, 0.0631], ["Se", 0.0114, 0.1847, 0.9933], ["Se", 0.0128, 0.1851, 0.13], ["W", 0.5105, 0.854, 0.0636], ["Se", 0.1785, 0.5189, 0.9933], ["Se", 0.1762, 0.5188, 0.131], ["W", 0.5129, 0.3518, 0.0622], ["Se", 0.1781, 0.0178, 0.993], ["Se", 0.1782, 0.0188, 0.1311], ["W", 0.6793, 0.6851, 0.0635], ["Se", 0.3459, 0.353, 0.9933], ["Se", 0.3463, 0.3508, 0.1305], ["W", 0.8442, 0.0176, 0.0625], ["Se", 0.5096, 0.6863, 0.9969], ["Se", 0.5108, 0.6849, 0.1317], ["W", 0.6776, 0.1852, 0.0626], ["Se", 0.3451, 0.8524, 0.9936], ["Se", 0.3431, 0.8534, 0.1315], ["W", 0.8444, 0.5184, 0.0625], ["Se", 0.512, 0.1854, 0.993], ["Se", 0.5118, 0.1855, 0.1316], ["W", 0.0111, 0.8516, 0.0623], ["Se", 0.6786, 0.5196, 0.9936], ["Se", 0.6783, 0.5177, 0.132], ["W", 0.0116, 0.3523, 0.0621], ["Se", 0.6773, 0.0178, 0.9939], ["Se", 0.6783, 0.0187, 0.1315], ["O", 0.4251, 0.5416, 0.2917], ["O", 0.5065, 0.6631, 0.6663], ["Ga", 0.9853, 0.7333, 0.8162], ["O", 0.3183, 0.3948, 0.8563], ["Ga", 0.5202, 0.9568, 0.7149], ["O", 0.4098, 0.9379, 0.6548], ["Ga", 0.1385, 0.0641, 0.756], ["Ga", 0.4166, 0.3845, 0.313], ["O", 0.5712, 0.4924, 0.3587], ["O", 0.849, 0.1319, 0.2422], ["O", 0.2012, 0.5208, 0.4923], ["O", 0.7721, 0.7414, 0.3811], ["Ga", 0.1158, 0.0628, 0.6335], ["O", 0.4873, 0.0128, 0.5352], ["Sc", 0.9928, 0.5238, 0.7382], ["O", 0.0081, 0.6592, 0.6811], ["O", 0.4777, 0.8095, 0.7566], ["Sc", 0.5294, 0.4086, 0.4363], ["Sc", 0.5784, 0.2014, 0.3291], ["Sc", 0.7105, 0.6462, 0.8218], ["O", 0.4665, 0.0515, 0.3922], ["O", 0.2391, 0.5056, 0.6032], ["O", 0.2834, 0.3853, 0.7034], ["O", 0.7475, 0.0261, 0.5699], ["Sc", 0.7401, 0.7544, 0.4624], ["O", 0.5674, 0.1287, 0.7421], ["O", 0.5533, 0.0416, 0.2766], ["Sc", 0.2838, 0.7196, 0.7876], ["Sc", 0.2322, 0.3705, 0.5467], ["Ga", 0.1015, 0.7678, 0.3314], ["Ga", 0.2999, 0.1479, 0.4776], ["O", 0.753, 0.3844, 0.3091], ["O", 0.7471, 0.7754, 0.7563], ["O", 0.9423, 0.4674, 0.3961], ["Sc", 0.579, 0.6872, 0.3447], ["O", 0.7118, 0.8249, 0.2883], ["Sc", 0.7681, 0.2143, 0.7034], ["O", 0.7287, 0.5553, 0.4566], ["O", 0.1822, 0.367, 0.2336], ["O", 0.9757, 0.0044, 0.5763], ["Ga", 0.3164, 0.5518, 0.6718], ["Sc", 0.8218, 0.0014, 0.6435], ["O", 0.2426, 0.9269, 0.3024], ["O", 0.7929, 0.4045, 0.7005], ["O", 0.2147, 0.2369, 0.6077], ["O", 0.0729, 0.0336, 0.2723], ["O", 0.3326, 0.7831, 0.4509], ["Ga", 0.8495, 0.574, 0.5126], ["O", 0.2942, 0.8997, 0.7505], ["Ga", 0.5467, 0.3479, 0.5665], ["O", 0.8719, 0.7225, 0.8687], ["Sc", 0.2389, 0.0948, 0.3361], ["Ga", 0.6042, 0.9262, 0.5258], ["O", 0.9318, 0.7994, 0.4933], ["Sc", 0.6, 0.1713, 0.4565], ["Ga", 0.982, 0.1033, 0.5141], ["O", 0.8378, 0.6053, 0.7657], ["O", 0.4836, 0.2554, 0.4985], ["O", 0.0133, 0.067, 0.6956], ["O", 0.4769, 0.4495, 0.5989], ["O", 0.6744, 0.1915, 0.6279], ["Ga", 0.3687, 0.3028, 0.6546], ["Ga", 0.0717, 0.8743, 0.4449], ["Ga", 0.6221, 0.6341, 0.6176], ["O", 0.493, 0.5737, 0.7828], ["O", 0.7181, 0.5707, 0.6657], ["O", 0.5904, 0.6634, 0.8809], ["O", 0.0762, 0.9702, 0.3832], ["O", 0.953, 0.4458, 0.6059], ["O", 0.2194, 0.2751, 0.3317], ["O", 0.4349, 0.1987, 0.6085], ["O", 0.9175, 0.6662, 0.5796], ["O", 0.9526, 0.3292, 0.7469], ["Ga", 0.4106, 0.5763, 0.8547], ["O", 0.7271, 0.4293, 0.564], ["Sc", 0.192, 0.8182, 0.658], ["Sc", 0.3674, 0.3563, 0.7854], ["O", 0.4276, 0.2332, 0.2982], ["Sc", 0.8356, 0.2481, 0.5789], ["O", 0.5122, 0.8368, 0.3427], ["Ga", 0.8441, 0.0899, 0.4072], ["O", 0.5481, 0.6963, 0.4312], ["O", 0.2177, 0.7706, 0.5769], ["O", 0.3121, 0.1484, 0.7959], ["O", 0.2038, 0.6805, 0.3304], ["O", 0.7002, 0.7065, 0.548], ["Ga", 0.8912, 0.8121, 0.5732], ["Ga", 0.8474, 0.5202, 0.6304], ["O", 0.9979, 0.5539, 0.4967], ["O", 0.6958, 0.0021, 0.6991], ["O", 0.1221, 0.2127, 0.7833], ["O", 0.0126, 0.275, 0.5358], ["O", 0.6332, 0.9929, 0.4522], ["O", 0.2508, 0.5095, 0.3846], ["O", 0.379, 0.4438, 0.4798], ["Ga", 0.5008, 0.0817, 0.6079], ["O", 0.6, 0.4253, 0.8082], ["O", 0.071, 0.8869, 0.6404], ["O", 0.3365, 0.2315, 0.4088], ["Sc", 0.0408, 0.2083, 0.2815], ["O", 0.3356, 0.7003, 0.2425], ["O", 0.1672, 0.1913, 0.4924], ["Sc", 0.2345, 0.5241, 0.2985], ["Sc", 0.0652, 0.2702, 0.7077], ["Ga", 0.4002, 0.6247, 0.4791], ["O", 0.0284, 0.3708, 0.3029], ["O", 0.083, 0.6509, 0.8043], ["Sc", 0.3809, 0.8656, 0.2897], ["O", 0.3305, 0.6741, 0.8571], ["O", 0.4908, 0.3296, 0.7142], ["Ga", 0.4126, 0.1374, 0.7386], ["Ga", 0.4817, 0.8999, 0.4077], ["O", 0.632, 0.3184, 0.4047], ["Ga", 0.8789, 0.3446, 0.3382], ["Ga", 0.5752, 0.7278, 0.7376], ["O", 0.8897, 0.0476, 0.3387], ["O", 0.0841, 0.7431, 0.4084], ["Sc", 0.8923, 0.765, 0.7034], ["Ga", 0.674, 0.4548, 0.729], ["Sc", 0.9563, 0.3678, 0.4672], ["O", 0.9142, 0.2077, 0.6505], ["Sc", 0.2099, 0.3278, 0.4139], ["O", 0.2627, 0.1104, 0.6922], ["Sc", 0.7047, 0.9984, 0.2973], ["O", 0.9261, 0.7006, 0.3121], ["O", 0.4673, 0.7541, 0.5354], ["O", 0.7767, 0.2523, 0.4966], ["O", 0.8582, 0.9847, 0.4634], ["Ga", 0.316, 0.8662, 0.5165], ["Sc", 0.8948, 0.8691, 0.3243], ["O", 0.0062, 0.2512, 0.4211], ["Sc", 0.1197, 0.5696, 0.5639], ["O", 0.2322, 0.9661, 0.4887], ["O", 0.7959, 0.8117, 0.6421], ["O", 0.0424, 0.8804, 0.7673], ["O", 0.2119, 0.5989, 0.7164], ["Sc", 0.7842, 0.5375, 0.366], ["Sc", 0.1574, 0.6149, 0.4148], ["O", 0.7518, 0.1634, 0.3632], ["H", 0.401, 0.6939, 0.2193], ["H", 0.1, 0.0071, 0.239], ["H", 0.2569, 0.3686, 0.2145], ["H", 0.8329, 0.189, 0.2183], ["H", 0.2347, 0.9128, 0.7751], ["H", 0.6115, 0.7074, 0.9163], ["H", 0.6227, 0.3676, 0.8294], ["H", 0.1242, 0.233, 0.8224]]}, "structure_after_r2scan": {"lattice_angstrom": [[11.424, 0.0, 0.0], [-5.712, 9.894, 0.0], [0.0, 0.0, 24.123]], "sites_fractional": [["W", 0.2047, 0.8025, 0.0572], ["Se", 0.8708, 0.4703, 0.9872], ["Se", 0.8715, 0.4685, 0.1264], ["W", 0.3711, 0.1359, 0.0571], ["Se", 0.0384, 0.8021, 0.9878], ["Se", 0.0389, 0.8037, 0.1267], ["W", 0.2034, 0.3022, 0.0566], ["Se", 0.8709, 0.9674, 0.987], ["Se", 0.8718, 0.9692, 0.1257], ["W", 0.3698, 0.6362, 0.0573], ["Se", 0.0377, 0.3022, 0.9866], ["Se", 0.0354, 0.3015, 0.1249], ["W", 0.5375, 0.97, 0.0571], ["Se", 0.2043, 0.6364, 0.9873], ["Se", 0.2016, 0.634, 0.126], ["W", 0.5387, 0.4696, 0.0573], ["Se", 0.2047, 0.1361, 0.9874], ["Se", 0.2042, 0.1361, 0.1261], ["W", 0.7052, 0.8018, 0.0572], ["Se", 0.3711, 0.4699, 0.9884], ["Se", 0.3714, 0.4696, 0.1257], ["W", 0.8706, 0.1349, 0.0558], ["Se", 0.5374, 0.8031, 0.9887], ["Se", 0.5386, 0.8034, 0.1262], ["W", 0.7046, 0.3035, 0.0566], ["Se", 0.3707, 0.9692, 0.9878], ["Se", 0.3711, 0.9693, 0.1267], ["W", 0.8725, 0.6361, 0.0577], ["Se", 0.5373, 0.303, 0.9875], ["Se", 0.5381, 0.3025, 0.1264], ["W", 0.0382, 0.9691, 0.0566], ["Se", 0.7072, 0.635, 0.9891], ["Se", 0.7053, 0.6358, 0.1271], ["W", 0.0368, 0.4687, 0.056], ["Se", 0.7035, 0.1361, 0.9873], ["Se", 0.705, 0.137, 0.1254], ["O", 0.4214, 0.5123, 0.2947], ["O", 0.4974, 0.6316, 0.6681], ["Ga", 0.9722, 0.703, 0.8185], ["O", 0.303, 0.3623, 0.8543], ["Ga", 0.5094, 0.9232, 0.7121], ["O", 0.4024, 0.9059, 0.6519], ["Ga", 0.1281, 0.037, 0.7588], ["Ga", 0.4139, 0.3554, 0.3146], ["O", 0.5698, 0.4646, 0.3602], ["O", 0.8489, 0.0986, 0.2424], ["O", 0.1983, 0.4949, 0.4943], ["O", 0.7691, 0.7166, 0.3834], ["Ga", 0.1081, 0.0367, 0.6354], ["O", 0.4835, 0.9862, 0.5349], ["Sc", 0.9818, 0.4921, 0.7401], ["O", 0.0013, 0.6317, 0.6836], ["O", 0.4617, 0.7774, 0.7553], ["Sc", 0.5265, 0.3827, 0.4378], ["Sc", 0.5772, 0.1735, 0.3306], ["Sc", 0.6972, 0.6215, 0.8247], ["O", 0.4632, 0.0237, 0.3935], ["O", 0.2324, 0.4763, 0.6057], ["O", 0.276, 0.3512, 0.7062], ["O", 0.7414, 0.0001, 0.5722], ["Sc", 0.7378, 0.7283, 0.4643], ["O", 0.5504, 0.0901, 0.7423], ["O", 0.5514, 0.013, 0.2787], ["Sc", 0.2685, 0.6885, 0.787], ["Sc", 0.2272, 0.3431, 0.5481], ["Ga", 0.0985, 0.7379, 0.3336], ["Ga", 0.2963, 0.1223, 0.4796], ["O", 0.7513, 0.3567, 0.3115], ["O", 0.7374, 0.7494, 0.7584], ["O", 0.9399, 0.4386, 0.3976], ["Sc", 0.5761, 0.659, 0.3465], ["O", 0.7092, 0.7964, 0.2902], ["Sc", 0.7567, 0.1826, 0.7064], ["O", 0.726, 0.5284, 0.4581], ["O", 0.1833, 0.3394, 0.2347], ["O", 0.9684, 0.9783, 0.5781], ["Ga", 0.3078, 0.5175, 0.6746], ["Sc", 0.8162, 0.9743, 0.6451], ["O", 0.2395, 0.8976, 0.3055], ["O", 0.784, 0.3754, 0.7026], ["O", 0.2097, 0.2091, 0.6086], ["O", 0.0707, 0.0042, 0.2746], ["O", 0.3308, 0.7551, 0.4524], ["Ga", 0.8439, 0.5463, 0.5151], ["O", 0.2662, 0.8573, 0.7433], ["Ga", 0.541, 0.3204, 0.5684], ["O", 0.8597, 0.6987, 0.8699], ["Sc", 0.2361, 0.0658, 0.3381], ["Ga", 0.6011, 0.9005, 0.5268], ["O", 0.9291, 0.7717, 0.4956], ["Sc", 0.5941, 0.1429, 0.4585], ["Ga", 0.9772, 0.0769, 0.5155], ["O", 0.8245, 0.5777, 0.768], ["O", 0.48, 0.2293, 0.5003], ["O", 0.0059, 0.0396, 0.6976], ["O", 0.4717, 0.4211, 0.6014], ["O", 0.667, 0.1642, 0.6299], ["Ga", 0.3621, 0.2721, 0.656], ["Ga", 0.0681, 0.8463, 0.4466], ["Ga", 0.6159, 0.6068, 0.6189], ["O", 0.4833, 0.5464, 0.7834], ["O", 0.7116, 0.5436, 0.6675], ["O", 0.5706, 0.6386, 0.8829], ["O", 0.0735, 0.9439, 0.3857], ["O", 0.9478, 0.4183, 0.6097], ["O", 0.2153, 0.2453, 0.3332], ["O", 0.4282, 0.1696, 0.6095], ["O", 0.9136, 0.6382, 0.5819], ["O", 0.937, 0.2965, 0.7505], ["Ga", 0.3936, 0.5443, 0.8546], ["O", 0.7214, 0.4014, 0.5665], ["Sc", 0.1823, 0.7911, 0.657], ["Sc", 0.3687, 0.331, 0.7859], ["O", 0.4248, 0.2041, 0.3013], ["Sc", 0.8303, 0.2219, 0.5816], ["O", 0.5093, 0.808, 0.3446], ["Ga", 0.8408, 0.0611, 0.4083], ["O", 0.5442, 0.6651, 0.4331], ["O", 0.2103, 0.7421, 0.576], ["O", 0.3031, 0.1218, 0.7964], ["O", 0.2002, 0.6506, 0.3322], ["O", 0.698, 0.6781, 0.5498], ["Ga", 0.8894, 0.7857, 0.5757], ["Ga", 0.8407, 0.4923, 0.6324], ["O", 0.9893, 0.5211, 0.4995], ["O", 0.6862, 0.9703, 0.7003], ["O", 0.0959, 0.1718, 0.7877], ["O", 0.007, 0.2482, 0.5381], ["O", 0.6306, 0.9654, 0.453], ["O", 0.2466, 0.4797, 0.386], ["O", 0.3755, 0.4161, 0.4824], ["Ga", 0.4955, 0.0542, 0.6077], ["O", 0.5892, 0.399, 0.811], ["O", 0.0595, 0.8589, 0.6407], ["O", 0.334, 0.2048, 0.4108], ["Sc", 0.0398, 0.1801, 0.2813], ["O", 0.3384, 0.6751, 0.2443], ["O", 0.1623, 0.1644, 0.4938], ["Sc", 0.2323, 0.496, 0.2992], ["Sc", 0.0546, 0.2424, 0.7128], ["Ga", 0.3984, 0.597, 0.4818], ["O", 0.0272, 0.3407, 0.305], ["O", 0.0694, 0.6212, 0.8054], ["Sc", 0.3792, 0.8387, 0.2912], ["O", 0.3149, 0.643, 0.8562], ["O", 0.4854, 0.2995, 0.7156], ["Ga", 0.3992, 0.1033, 0.7395], ["Ga", 0.479, 0.8728, 0.4089], ["O", 0.6288, 0.2906, 0.4069], ["Ga", 0.8778, 0.3164, 0.3396], ["Ga", 0.5662, 0.7014, 0.7385], ["O", 0.8874, 0.0195, 0.3401], ["O", 0.082, 0.7147, 0.4108], ["Sc", 0.8822, 0.7365, 0.7057], ["Ga", 0.6668, 0.4279, 0.7306], ["Sc", 0.9482, 0.3382, 0.4692], ["O", 0.9053, 0.1796, 0.6542], ["Sc", 0.2043, 0.2977, 0.415], ["O", 0.2535, 0.0808, 0.6932], ["Sc", 0.7033, 0.9702, 0.2978], ["O", 0.9226, 0.6711, 0.3158], ["O", 0.4688, 0.7271, 0.5373], ["O", 0.7695, 0.2235, 0.4994], ["O", 0.8535, 0.9567, 0.4654], ["Ga", 0.3114, 0.8396, 0.5166], ["Sc", 0.8915, 0.8404, 0.3253], ["O", 0.0011, 0.2222, 0.4237], ["Sc", 0.1135, 0.5404, 0.5657], ["O", 0.2296, 0.9406, 0.4899], ["O", 0.7883, 0.7838, 0.6442], ["O", 0.0355, 0.8511, 0.7687], ["O", 0.196, 0.5521, 0.7208], ["Sc", 0.7813, 0.5076, 0.368], ["Sc", 0.1556, 0.5856, 0.4163], ["O", 0.7499, 0.136, 0.3641], ["H", 0.4049, 0.6687, 0.2219], ["H", 0.0974, 0.9764, 0.2414], ["H", 0.2591, 0.3476, 0.214], ["H", 0.828, 0.1454, 0.2144], ["H", 0.185, 0.8539, 0.7592], ["H", 0.5889, 0.709, 0.9093], ["H", 0.6105, 0.3421, 0.8333], ["H", 0.1303, 0.2157, 0.8235]]}, "definitions": "The barrier for holes is the channel's valence edge less the insulator's, and that for electrons is the insulator's conduction edge less the channel's. By our own rule, the glass's valence edge passes over one filled level for every 20 anions, which in oxides usually puts it 0.2 to 0.7 eV under the highest, and with nitrogen can put it further. Its conduction edge passes over up to as many empty levels that are spread over fewer than ten atoms.", "run_times": ["r²SCAN and HSE06 on the channel in our DFT code, 2 runs (3 to 12 atoms): 24 to 45 s each on 16 vCPUs (AMD EPYC, Intel Xeon).", "melt, quench and vibrations of the glass with PET-MAD, 6 runs (115 atoms): 1,742 to 2,979 s each on 4 vCPUs (AMD EPYC, Intel Xeon).", "r²SCAN relaxation of the glass in our DFT code, 6 runs (115 atoms): 110 to 466 s each on 16 vCPUs (AMD EPYC, Intel Xeon).", "levels of the glass in our DFT code, once with HSE06 and twice with dielectric-dependent PBE0, 6 runs (115 atoms): 327 to 579 s each on 16 vCPUs (AMD EPYC).", "melt and quench of the film with PET-MAD, 16 runs (147 atoms): 1,223 to 2,974 s each on 4 vCPUs (AMD EPYC, Intel Xeon).", "relaxation of the sheet on the film with PET-MAD and D3, 16 runs (183 atoms): 375 to 988 s each on 4 vCPUs (AMD EPYC, Intel Xeon).", "r²SCAN+rVV10 relaxation of the stack in our DFT code, 16 runs (183 atoms): 73 to 356 s each on 16 vCPUs (AMD EPYC, Intel Xeon)."]}